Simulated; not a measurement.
{"defect": "N in place of C", "place": "1.5 Å into the 4H-SiC from interface 1, the Si face, (0001), of 4H-SiC under SiO₂", "stack": "SiO₂ on the polar faces of 4H-SiC", "series": ["an impurity on one C site of 4H-SiC (at atom C162) in a stack of SiO₂ on the polar faces of 4H-SiC, by its element", "N on the C site of 4H-SiC in a stack of SiO₂ on the polar faces of 4H-SiC, by its depth at interface 1, the Si face, (0001), of 4H-SiC under SiO₂"], "model": "The clean cell has 282 atoms and is 11.1 × 11.1 Å in the plane. It repeats 15 Å of 4H-SiC and 11 Å of amorphous SiO₂, with no vacuum. In the plane the 4H-SiC has r²SCAN's lattice constant (a = 3.078 Å). The film is one small, fully bonded network of about 2.2 g/cm³, which stands in for the glass. Interface 1 has 11 Si–O bonds to the film, with one C adatom on three Si. Interface 2 has eight C–Si and three C–O bonds to the film. The cell is one of 48 networks that were annealed by switching bonds under a model of springs, with eight H atoms on chosen sorts of site. The learned potential PET-MAD relaxed the lowest, and r²SCAN chose among eight for a low energy, a clean gap, a small field in the channel and a usual density. The cell was aged until 47 anneals and pushes with PET-MAD proposed nothing that r²SCAN put 0.01 eV lower. r²SCAN then relaxed its atoms and its period. A real interface has many local structures, and this is only one.", "method": "Plane-wave PAW DFT in our DFT code, with waves that fade out about a cutoff of 510 eV and end at 561, the one k-point (¼, ¼, ¼) and 0.01 eV of Gaussian smearing. The meta-GGA r²SCAN and the screened hybrid HSE06 each relaxed all the atoms, at a fixed lattice. The learned potential PET-MAD, which knows no charge, relaxed 54 starts near this site and proposed 12 forms. Rough neutral single points, and then the relaxed states' orbitals, suggested which charges could be stable with the Fermi level between about -1.6 and 4.7 eV on HSE06's scale below. No charge past ±4 was tried, nor past ±2 in a cell that differs from the clean one only by an O atom or an added H. r²SCAN relaxed the likeliest forms, and some that were built by rule, with the charge +3, +2, +1 or 0. In each charge that it held, it also relaxed any new form among the lowest two that another learned potential found from those forms and 32 or more distortions. That search had two rounds, whose starts and forms are counted together, repeats included. The second had more and other distortions, and handed up to twice as many forms to r²SCAN. HSE06 relaxed the lowest of them and further starts, with the charge +1, 0 or −1. Each charge's lowest state was then solved again, in every functional, with a free spin and a search for lower electronic states. A charge counts only if it stays at the defect. Its periodic images are removed by this study's own solution of Komsa and Pasquarello's model, with a Gaussian charge and a fitted dipole between layers of calculated permittivity, lined up at the far atoms. As a check, HSE06 relaxed each state again in a cell of twice the area, without that search. A layer's band edges are calculated apart, in the same functional on a k-mesh, and lined up by the potential at its inner atoms. They are the bulk material's, and lack a thin layer's confinement, though a monolayer's are those of the lone sheet. A crystal's have r²SCAN's shift from spin–orbit coupling, which nothing else has, and a glass's lie in the tails of its bands. No energy has vibrations or temperature.", "known_errors": "Against 10 measured levels of dangling bonds at Si and SiC under SiO₂, HSE06 was 0.58 eV off on average (28% of the gap). That failed our check, as it did no better between like cases than predicting no change. On Si its +1/0 levels were on average 0.31 eV too low (28%), and its 0/−1 levels 0.13 eV too high (12%). On SiC those of a C adatom over a second-layer C, which may not be the measured centre, were 2.01 eV too high (62%). On the hollow site, which was tried afterwards, its +1/0 level was 0.43 eV too low (13%), and its 0/−1 level 0.92 eV too high (28%). Against 46 measured levels of main-group defects in bulk crystals, placed in the middle of such stacks' channels, HSE06 gave a value for 43, and was 0.13 eV off on average (7% of the gap). That missed our marks, but beat predicting no change between like cases. Against 24 measured levels of transition metals placed likewise, HSE06 was 0.18 eV off on average (13% of the gap). That passed our check. Against 9 measured levels in insulators, which are less surely assigned, HSE06 gave a value for 7, and was 0.54 eV off on average (8% of the insulator's calculated gap), mostly too low. That missed our marks, but beat predicting no change between like cases. Against 36 measured valence offsets at insulators, HSE06 was 0.73 eV off on average (36% of their size), mostly too low. That missed our marks, but beat predicting no change between like cases. HSE06's isotropic hyperfine couplings were a median of 22% from 9 measured ones. That missed our marks, but beat predicting no change between like cases. This stack's HSE06 barrier for holes from 4H-SiC into amorphous SiO₂, at its (0001) face, is 0.64 eV (23%) under the median of 4 laboratories' measurements, which span 1.1 eV. This stack's HSE06 barrier for electrons from the valence edge of 4H-SiC into amorphous SiO₂, at its (0001) face, is 0.72 eV (12%) under one laboratory's measurement. A 4×4 k-mesh moved r²SCAN's formation energies of seven defects by up to 0.03 eV (about 1%) in a stack on Si that is 12 Å wide, and a Si vacancy's by 0.18 eV (about 5%) in one of 11 Å. The search for forms had one round unless the method says two, and it can miss a lower one, above all in a glass. After one round, a harder search put some charge over 0.1 eV lower in r²SCAN in 18 of 70 random defects, by 0.55 eV on average (19% of those formation energies) and up to 1.3. After two, a third round did so in 8 of 50 others, by 0.47 eV on average (23% of those formation energies) and up to 1.0. A state with fewer than two unpaired electrons had our DFT code's light search for lower electronic states, and its standard one lowered none of 180 such states. In 139 defects, VASP's r²SCAN levels on the same structures differed by 0.02 eV on average (0.8% of the first layer's HSE06 gap).", "notes": ["At a level outside the gap of 4H-SiC, one of the two charges would in time give its carrier to those bands. It stays at the defect here, since this thin cell's gap is wider or its own atoms hold it."], "conventions": "Edges, levels and orbitals count from each functional's own valence edge of 4H-SiC, where that layer comes nearest to the defect. A formation energy has the Fermi level there, and exchanges atoms with N₂ molecules and graphite. A solid element has its r²SCAN structure, a dense k-mesh, and no spin unless it's Cr, Mn, Fe, Co or Ni. Atoms keep their numbers in the clean stack. The near atoms' places count from the defect's centre, with z across the layers. Each is at its periodic image nearest that, so a bond may cross the cell's edge. An IAO charge is an atom's charge in our DFT code's intrinsic atomic orbitals. A distortion includes any shift of whole layers against each other, which so small a cell can exaggerate.", "the_site_in_the_clean_stack_in_HSE06": {"atoms": [{"atom": "C162", "bonds_angstrom": ["Si 1.882", "Si 1.891", "Si 1.922", "Si 1.931"], "bond_angles_degrees": [106.9, 107.0, 109.6, 110.1, 110.4, 112.5], "iao_charge": -1.08}]}, "band_edges_eV": {"HSE06": {"4H-SiC": {"valence": 0.0, "conduction": 3.13}, "amorphous SiO₂": {"valence": -2.16, "conduction": 5.31}}, "HISS": {"4H-SiC": {"valence": 0.0, "conduction": 3.67}, "amorphous SiO₂": {"valence": -2.54, "conduction": 6.0}}, "TASK": {"4H-SiC": {"valence": 0.0, "conduction": 2.96}, "amorphous SiO₂": {"valence": -2.0, "conduction": 6.49}}, "r²SCAN": {"4H-SiC": {"valence": 0.0, "conduction": 2.6}, "amorphous SiO₂": {"valence": -1.75, "conduction": 4.61}}, "G₀W₀ from HSE06, in the bulk crystal, on HSE06's scale, with no like correction to the defect's levels": {"known_error": "G₀W₀'s edges aren't shown to be better than the hybrids'. It has no vertex terms or vibrations, its gap of Si is 1.41 eV, or 26% over the 1.12 measured at room temperature, and a start from r²SCAN made seven crystals' gaps 6 to 15% narrower.", "4H-SiC": {"valence": -0.68, "conduction": 3.01}}}, "lowest held charges as the Fermi level rises through the gap of 4H-SiC": {"HSE06": ["+1", "0"], "HISS": ["+1", "0"], "TASK": ["+1", "0"], "r²SCAN": ["+1"]}, "charge_transition_levels": [{"charges": "+1/0", "eV": {"HSE06": 3.09, "HISS": 3.4, "TASK": 2.86}, "against 4H-SiC": {"in the gap": ["HSE06", "HISS", "TASK"]}, "in_HSE06": {"both_charges_can_be_the_lowest": true, "mass_weighted_distortion_angstrom_root_u": 5.7, "that without the shift of the whole 4H-SiC against the rest": 5.1, "note": "The two charges differ in their bonds, so the distortion and any relaxation energy include that rebonding, which may have a barrier.", "from the edges of 4H-SiC, eV": {"over_valence": 3.09, "under_conduction": 0.05}, "from the edges of amorphous SiO₂, eV": {"over_valence": 5.25, "under_conduction": 2.22}, "at the fixed atoms of charge 0": {"vertical_level_eV": 1.49, "relaxation_energy_eV": 1.6}, "eV in a cell of twice the area": 3.05}}, {"charges": "0/−1", "eV": {"HSE06": 3.43, "HISS": 3.92, "TASK": 3.39}, "against 4H-SiC": {"over the conduction edge": ["HSE06", "HISS", "TASK"]}, "in_HSE06": {"both_charges_can_be_the_lowest": true, "mass_weighted_distortion_angstrom_root_u": 2.7, "from the edges of 4H-SiC, eV": {"over_valence": 3.43, "under_conduction": -0.29}, "from the edges of amorphous SiO₂, eV": {"over_valence": 5.59, "under_conduction": 1.88}, "at the fixed atoms of charge −1": {"vertical_level_eV": 2.38, "relaxation_energy_eV": 1.05}, "eV in a cell of twice the area": 3.4}}], "U = E(q+1) + E(q−1) − 2E(q), in eV, by q": {"0": {"HSE06": 0.34, "HISS": 0.51, "TASK": 0.53}}, "charge_states": [{"charge": "+1", "formation_energy_eV": {"HSE06": -2.43, "HISS": -2.81, "r²SCAN": -2.15}, "in_HSE06": {"net_spin_moment_mu_B": 0, "atoms": [{"atom": "N283", "bonds_angstrom": {"Si167": 1.883, "Si169": 1.908, "Si147": 1.946, "Si174": 1.985}, "bond_angles_degrees": [107.3, 107.5, 109.7, 109.8, 110.4, 112.1], "iao_charge": -0.93}], "new_bonds_angstrom": {"Si147–N283": 1.95, "Si167–N283": 1.88, "Si169–N283": 1.91, "Si174–N283": 1.98}, "largest_move_of_a_host_atom_angstrom": {"within 5 Å": 0.11, "beyond": 0.06}, "included_correction_for_periodic_images_eV": 0.1, "near_atoms_angstrom": {"N283": [-0.09, -0.31, 0.2], "Si147": [-0.09, -0.3, -1.75], "Si169": [1.65, 0.23, 0.78], "Si167": [-1.39, 0.94, 0.76], "Si174": [-0.57, -2.12, 0.85], "C125": [0.34, 1.44, -2.3], "O253": [1.42, 0.22, 2.37], "C157": [2.07, 1.96, 0.19], "C154": [-0.94, 2.69, 0.28], "O238": [-1.55, 0.72, 2.37], "C132": [1.19, -1.51, -2.35], "C131": [-1.78, -0.77, -2.37], "C164": [2.89, -1.01, 0.14], "C151": [-3.04, 0.46, 0.07], "Si139": [-0.94, 2.7, -1.69], "C161": [0.81, -3.22, 0.22], "C156": [-2.23, -2.49, 0.1]}}, "change of HSE06's formation energy in a cell of twice the area, eV": 0.01}, {"charge": "0", "formation_energy_eV": {"HSE06": 0.66, "HISS": 0.6}, "in_HSE06": {"net_spin_moment_mu_B": 1, "atoms": [{"atom": "N283", "bonds_angstrom": {"Si147": 1.775, "Si167": 1.781, "Si169": 1.788}, "bond_angles_degrees": [115.5, 115.7, 116.3], "iao_charge": -1.03}, {"atom": "Si174", "bonds_angstrom": {"O241": 1.647, "C156": 1.911, "C161": 1.928}, "bond_angles_degrees": [102.2, 108.4, 111.0], "iao_charge": 0.95, "iao_charge_in_the_clean_stack": 1.29}], "new_bonds_angstrom": {"Si147–N283": 1.78, "Si167–N283": 1.78, "Si169–N283": 1.79}, "largest_move_of_a_host_atom_angstrom": {"within 5 Å": 0.56, "beyond": 0.39}, "hirshfeld_spins": {"Si174": 0.49, "N283": 0.11, "O241": 0.08}, "hyperfine_couplings_MHz": [{"atom": "Si174", "isotope": "Si-29", "isotropic": -1064.1, "principal_values": [-1184.4, -1006.5, -1001.3]}, {"atom": "O241", "isotope": "O-17", "isotropic": -71.9, "principal_values": [-95.1, -61.2, -59.3]}, {"atom": "N283", "isotope": "N-14", "isotropic": 45.6, "principal_values": [40.3, 40.3, 56.0]}, {"atom": "C161", "isotope": "C-13", "isotropic": 36.9, "principal_values": [32.3, 32.9, 45.4]}], "localised_orbitals": [{"eV": 1.89, "spin": "up", "filling": 1.0, "share_on_the_near_atoms": 0.78, "largest_shares": {"Si174": 0.44, "N283": 0.13, "O241": 0.09}}], "included_correction_for_periodic_images_eV": 0.0, "near_atoms_angstrom": {"N283": [0.0, 0.0, 0.0], "Si147": [-0.06, -0.21, -1.76], "Si167": [-1.33, 0.96, 0.7], "Si169": [1.62, 0.28, 0.71], "Si174": [-0.6, -2.24, 1.1], "O253": [1.41, 0.24, 2.32], "C125": [0.37, 1.51, -2.39], "O238": [-1.5, 0.74, 2.32], "C154": [-0.94, 2.74, 0.25], "C157": [2.12, 2.0, 0.17], "C132": [1.2, -1.48, -2.35], "C131": [-1.76, -0.74, -2.37], "C164": [2.88, -1.0, 0.13], "C151": [-3.02, 0.47, 0.06], "Si139": [-0.92, 2.73, -1.71], "C161": [0.8, -3.26, 0.25], "C156": [-2.23, -2.52, 0.14], "O241": [-0.96, -2.85, 2.58]}}, "change of HSE06's formation energy in a cell of twice the area, eV": -0.04}, {"charge": "−1", "formation_energy_eV": {"HSE06": 4.08, "HISS": 4.52}, "in_HSE06": {"net_spin_moment_mu_B": 0, "atoms": [{"atom": "N283", "bonds_angstrom": {"Si147": 1.741, "Si169": 1.765, "Si167": 1.765}, "bond_angles_degrees": [116.3, 117.7, 118.2], "iao_charge": -1.07}], "new_bonds_angstrom": {"Si147–N283": 1.74, "Si167–N283": 1.76, "Si169–N283": 1.76}, "largest_move_of_a_host_atom_angstrom": {"within 5 Å": 0.93, "beyond": 0.59}, "localised_orbitals": [{"eV": 2.69, "spin": "both", "filling": 1.0, "share_on_the_near_atoms": 0.66, "largest_shares": {"Si174": 0.47, "N283": 0.08, "O241": 0.08}}], "included_correction_for_periodic_images_eV": 0.11, "near_atoms_angstrom": {"N283": [0.02, 0.09, -0.04], "Si147": [-0.05, -0.19, -1.76], "Si167": [-1.31, 0.97, 0.71], "Si169": [1.61, 0.29, 0.7], "Si174": [-0.58, -2.13, 1.32], "O253": [1.44, 0.33, 2.31], "C125": [0.37, 1.53, -2.41], "C154": [-0.94, 2.75, 0.24], "O238": [-1.52, 0.86, 2.34], "C157": [2.13, 2.01, 0.15], "C132": [1.2, -1.47, -2.35], "C131": [-1.75, -0.74, -2.37], "C164": [2.88, -0.99, 0.13], "C151": [-3.01, 0.47, 0.06], "Si139": [-0.91, 2.74, -1.71], "C161": [0.8, -3.26, 0.26], "C156": [-2.22, -2.52, 0.16]}}, "change of HSE06's formation energy in a cell of twice the area, eV": -0.07, "higher_forms_without_the_electronic_search": {"HSE06": [{"eV_higher": 0.19, "net_spin_moment_mu_B": 0, "new_bonds_angstrom": {"Si147–N283": 1.78, "Si167–N283": 1.77, "Si169–N283": 1.77}}]}}], "to_add_to_HSE06's_formation_energies_eV": {"with C from 4H-SiC that is in equilibrium with the element Si": -0.55}, "charges_tried_and_not_held": {"r²SCAN": {"+3": "a hole lay in the stack's own filled states, wholly or in part", "+2": "a hole lay in the stack's own filled states, wholly or in part", "0": "an electron lay in the stack's own empty states, wholly or in part"}}, "agreement_of_the_functionals": {"formation_energies_of_one_sign": "3 of 3"}, "run_times": ["r²SCAN relaxation in our DFT code (282 atoms): 48 s on 16 vCPUs (AMD EPYC).", "search of the defect's forms with the learned potential PET-MAD, 2 runs (282 atoms): 379 to 552 s each on 16 vCPUs (AMD EPYC).", "r²SCAN single point with a search for lower states in our DFT code (282 atoms): 100 s on 16 vCPUs (AMD EPYC).", "r²SCAN rough single points on the proposed forms in our DFT code, 2 runs (282 atoms): 47 to 99 s each on 16 vCPUs (AMD EPYC 9755).", "r²SCAN relaxation in our DFT code, 7 runs (282 atoms): 11 to 20 s each on one H100.", "relaxations with a learned potential, and not DFT, 2 runs (282 atoms): 8 to 12 s each on one shared H100.", "r²SCAN single point with a search for lower states in our DFT code (282 atoms): 13 s on one H100.", "HSE06 relaxation in our DFT code (282 atoms): 221 s on 16 vCPUs (AMD EPYC).", "HSE06 single point with a search for lower states in our DFT code (282 atoms): 29 s on one H200.", "HSE06 relaxation in our DFT code, 8 runs (282 to 564 atoms): 14 to 68 s each on one H100.", "HSE06 single point with a search for lower states in our DFT code, 5 runs (282 atoms): 30 to 43 s each on one H100.", "HISS single point with a search for lower states in our DFT code, 3 runs (282 atoms): 48 to 67 s each on one H100.", "HISS single point with a search for lower states in our DFT code (282 atoms): 53 s on one H200.", "TASK single point with a search for lower states in our DFT code, 3 runs (282 atoms): 11 to 19 s each on one H100.", "TASK single point with a search for lower states in our DFT code (282 atoms): 84 s on 16 vCPUs (AMD EPYC).", "HSE06 relaxation in our DFT code (564 atoms): 32 s on one H200."]}